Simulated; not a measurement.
{"series": "Splitting the dimer of MMe2(vinyl), in the gas", "what_changes": "the central atom, M", "about": "These values are gathered from the members' own records, and the series may have further members that aren't given here. A pair of members is compared in the methods that have both. The methods disagree on it if two put it in opposite orders, each by more than any stated margin, and it's otherwise too close to tell if one is within that margin. Signs are counted likewise. A percentage is null where the mean size is within the margin. Agreement between methods doesn't show that they're right.", "quantities": [{"quantity": "the reaction's enthalpy at 298 K, in kJ/mol", "methods_and_checks": ["Single points, in Gaussian bases, on PBE0-D3(BJ) structures, with shared vibrational and spin–orbit terms. CCSD(T) is in a triple-zeta basis, with MP2's correction to quadruple zeta. A member may never have been made. The check that follows covers only the members that are marked as within it. On 20 measured enthalpies of splitting dimers (halides of Li, Na, K, Al, Ga, In, Sn and Fe, and Al2Me6), ωB97M-V is off by a mean of 5 kJ/mol (3.1%), and passes the marks that were set beforehand."], "members": [{"member": "BMe2(vinyl)", "note": "The lowest dimer found is a loose pair, with no bonded bridge.", "ωB97M-V": 15.4, "PBE0-D3(BJ)": 13.8, "r²SCAN-D4": 14.5, "ωB97M(2)": 12.4, "CCSD(T)": 14.4}, {"member": "AlMe2(vinyl)", "note": "The dimer is bridged by 2 vinyl.", "ωB97M-V": 114.1, "PBE0-D3(BJ)": 125.2, "r²SCAN-D4": 129.3, "ωB97M(2)": 110.3, "CCSD(T)": 112.6}, {"member": "GaMe2(vinyl)", "note": "The dimer is bridged by 2 vinyl.", "ωB97M-V": 61.6, "PBE0-D3(BJ)": 69.2, "r²SCAN-D4": 79.2, "ωB97M(2)": 65.6, "CCSD(T)": 68.8}, {"member": "InMe2(vinyl)", "note": "The dimer is bridged by 2 vinyl.", "ωB97M-V": 86.3, "PBE0-D3(BJ)": 82.3, "r²SCAN-D4": 87.6, "ωB97M(2)": 87.1, "CCSD(T)": 86.0}], "agreement": {"margin": 4.0, "all methods": {"on_each_member's_sign": {"agree": 4, "disagree": 0}, "on_each_pair's_order": {"agree": 6, "disagree": 0}}, "PBE0-D3(BJ) against ωB97M-V": {"on_each_member's_sign": {"agree": 4, "disagree": 0}, "on_each_pair's_order": {"agree": 6, "disagree": 0}, "mean_difference": 3.28, "mean_absolute_difference_as_percent_of_the_mean_size": 8.8, "mean_absolute_difference_in_changes_between_members_as_percent_of_their_mean_size": 17.0}, "r²SCAN-D4 against ωB97M-V": {"on_each_member's_sign": {"agree": 4, "disagree": 0}, "on_each_pair's_order": {"agree": 6, "disagree": 0}, "mean_difference": 8.3, "mean_absolute_difference_as_percent_of_the_mean_size": 12.6, "mean_absolute_difference_in_changes_between_members_as_percent_of_their_mean_size": 21.6}, "ωB97M(2) against ωB97M-V": {"on_each_member's_sign": {"agree": 4, "disagree": 0}, "on_each_pair's_order": {"agree": 6, "disagree": 0}, "mean_difference": -0.5, "mean_absolute_difference_as_percent_of_the_mean_size": 4.2, "mean_absolute_difference_in_changes_between_members_as_percent_of_their_mean_size": 8.5}, "CCSD(T) against ωB97M-V": {"on_each_member's_sign": {"agree": 4, "disagree": 0}, "on_each_pair's_order": {"agree": 6, "disagree": 0}, "mean_difference": 1.1, "mean_absolute_difference_as_percent_of_the_mean_size": 3.6, "mean_absolute_difference_in_changes_between_members_as_percent_of_their_mean_size": 8.4}}}]}